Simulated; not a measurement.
{"formula": "C13H13BrCuN2O2", "space_group": "P-1", "property": "Bader charges", "method": {"name": "r²SCAN+rVV10, with Bader's analysis of the density", "program": "our DFT code", "known_error": "In our tests on over 100 crystals, our DFT code's and VASP's mean charges of an element differed by 0.01 e in the median, and by about 0.3 e at most, in perchlorates, where our DFT code's match a calculation with all the electrons."}, "notes": ["Sites are numbered by element in the order of the structure's list, and are given only where an element's atoms differ by 0.05 e or more.", "A Bader charge is not an oxidation state: in a salt it's usually smaller, and in an alloy it also counts how the atoms share the space.", "Our own script averages the atoms' charges, and gives any maximum of the density on a bond between two like atoms of a non-metal or metalloid to those atoms.", "The remaining notes are on the crystal's structure and ground state.", "r²SCAN binds monovalent Cu in oxides too weakly against divalent Cu and the metal, by about 0.1 eV for each Cu atom in our test against measurement. So it makes Cu₂O unstable against CuO and Cu, though the real one is stable. r²SCAN binds monovalent Cu in halides too weakly against divalent Cu and the metal, by 0.3 to 0.5 eV for each Cu atom in our tests against measurement. So it makes the real CuCl, CuBr and CuI unstable, and halides with less Cu too stable.", "Without a U, the gap in r²SCAN+rVV10 of a compound with moments on an open d shell can be several times too narrow.", "r²SCAN+rVV10 can choose the wrong magnetic order, or give one to a crystal that really has none."], "caution": "The crystal's structure or ground state is in some doubt; see the notes after the results.", "structure": {"cell": {"a": 6.714, "b": 9.133, "c": 10.5, "alpha": 100.1, "beta": 99.51, "gamma": 91.31}, "sites": [["N", "2i", 0.1586, 0.349, 0.2332], ["N", "2i", 0.2253, 0.429, 0.0203], ["H", "2i", 0.0761, 0.1461, 0.4565], ["H", "2i", 0.1117, 0.4074, 0.4233], ["H", "2i", 0.1114, 0.9375, 0.2715], ["H", "2i", 0.1729, 0.0031, 0.06], ["H", "2i", 0.2286, 0.2065, 0.9261], ["H", "2i", 0.2351, -0.0052, 0.6228], ["H", "2i", 0.2854, 0.3311, 0.7667], ["H", "2i", 0.3509, 0.8797, 0.9259], ["H", "2i", 0.368, 0.5031, 0.6206], ["H", "2i", 0.3838, 0.1551, 0.6122], ["H", "2i", 0.3954, 0.7747, 0.702], ["H", "2i", 0.4955, -0.0182, 0.6148], ["H", "2i", 0.4557, 0.8506, 0.1772], ["Cu", "2i", 0.2106, 0.5507, 0.1892], ["C", "2i", 0.1047, 0.1675, 0.3628], ["C", "2i", 0.124, 0.3145, 0.3455], ["C", "2i", 0.1218, 0.0531, 0.26], ["C", "2i", 0.1562, 0.0891, 0.1421], ["C", "2i", 0.1724, 0.2379, 0.131], ["C", "2i", 0.2099, 0.2867, 0.0129], ["C", "2i", 0.2668, 0.5098, 0.9273], ["C", "2i", 0.2843, 0.6657, 0.9764], ["C", "2i", 0.2981, 0.4507, 0.8004], ["C", "2i", 0.3327, 0.7602, 0.8923], ["C", "2i", 0.3442, 0.5464, 0.7195], ["C", "2i", 0.3593, 0.7004, 0.7659], ["C", "2i", 0.383, 0.0535, 0.6543], ["O", "2i", 0.2565, 0.7158, 0.0976], ["O", "2i", 0.4205, 0.085, 0.7936], ["Br", "2i", 0.206, 0.6986, 0.3948]], "relaxed_in": "r²SCAN+rVV10", "starting_structure": "a measured one from the Crystallography Open Database"}, "values": {"mean_charges_e": {"N": -1.33, "H": 0.12, "Cu": 1.03, "C": 0.24, "O": -1.19, "Br": -0.59}, "charges_of_unlike_sites_e": {"H1": 0.09, "H2": 0.12, "H3": 0.12, "H4": 0.09, "H5": 0.16, "H6": 0.02, "H7": 0.08, "H8": 0.07, "H9": 0.06, "H10": 0.01, "H11": 0.07, "H12": 0.01, "H13": 0.62, "C1": -0.02, "C2": 0.56, "C3": -0.02, "C4": 0.0, "C5": 0.5, "C6": 0.66, "C7": 0.4, "C8": 0.68, "C9": -0.05, "C10": -0.05, "C11": -0.03, "C12": -0.04, "C13": 0.5}, "mean_basin_volumes_Å3": {"N": 11.7, "H": 6.0, "Cu": 12.2, "C": 9.7, "O": 15.4, "Br": 39.8}}, "ground_state": {"method": "r²SCAN+rVV10", "program": "our DFT code", "energy_above_hull_meV_per_atom": 227, "magnetic_order": "antiferromagnetic", "kind_of_order_is_decided_in_this_method": false}, "notes_on_the_results": {"notes": ["The remaining notes are on the crystal's structure and ground state.", "Its volume ends 6% smaller than in the measured structure from which it began. The calculation leaves out thermal and zero-point expansion.", "The magnetic order is undecided, since the lowest states are too close to rank with confidence."]}, "run_times": {"this_property": ["Our DFT code, r²SCAN+rVV10 single point with Bader charges (64 atoms, 60 k-points, spin-polarised): 6.3 min on 16 vCPUs (Intel Xeon)."]}}